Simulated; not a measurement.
{"formula": "GdInO3", "space_group": "Pnma", "property": "relaxed structure and formation energy", "method": {"name": "r²SCAN", "program": "dft", "known_error": "On oxides and halides in our tests, it missed measured formation enthalpies by 0.07 eV per atom and volumes by 1% on average. Its competing phases and elements may have used one too. Put on one zero, their energies agreed within 0.13 meV per atom in nine of ten, but about one magnetic run in fifty ended in another state."}, "notes": ["The hull is built from a list of measured and predicted phases of these elements, in the same method. Most of those were relaxed by a learned potential and then loosely by DFT, which in a few left the potential's cell as it was.", "A label such as O1 counts that element's sites, in the structure's order.", "The relaxed crystal is itself among the listed phases, one from the Materials Project.", "The gap in r²SCAN is typically 20 to 30% too narrow, by our tests.", "r²SCAN can choose the wrong magnetic order, or give one to a crystal that really has none."], "caution": "Some of these results are doubtful; see the notes after them.", "values": {"formation_energy_eV_per_atom": -2.765, "energy_above_hull_meV_per_atom": 26, "cohesive_energy_eV_per_atom": 5.75, "band_gap_eV": 3.38, "gap_is_direct": true, "least_direct_gap_eV": 3.38, "density_g_per_cm3": 8.05, "volume_Å3_per_atom": 13.2, "magnetic_order": "antiferromagnetic", "kind_of_order_is_decided_in_this_method": false, "net_moment_μB_per_formula_unit": 0.0, "dimensions_of_bonding": 3, "is_polar": false, "nearest_neighbours_Å": {"In–O": 2.14, "Gd–O": 2.26}, "neighbours": {"Gd": "8 O (6 at 2.26 to 2.60 and 2 at 2.95 Å) [1 more O at 3.49 Å]", "In": "6 O (2 at 2.14, 2 at 2.16 and 2 at 2.20 Å) [InO₆ octahedron, angles 87 to 93°]", "O1": "2 In at 2.20 Å and 2 Gd at 2.26 and 2.36 Å", "O2": "2 In at 2.14 and 2.16 Å and 3 Gd (1 at 2.29, 1 at 2.60 and 1 at 2.95 Å)"}, "shortest_distances_of_other_pairs_Å": {"Gd–In": 3.27, "Gd–Gd": 3.87}, "lowest_mixture_of_other_formulas": [{"formula": "Gd2O3", "space_group": "Ia-3", "share_of_atoms": 0.5, "formation_energy_eV_per_atom": -3.722, "structure_is_from": "the Materials Project"}, {"formula": "In2O3", "space_group": "Ia-3", "share_of_atoms": 0.5, "formation_energy_eV_per_atom": -1.851, "structure_is_from": "the Materials Project"}], "energy_above_that_mixture_meV_per_atom": 21}, "measured": ["Measured on GdInO3 (P63cm): volume 14.27 Å³/atom (273 K, diffraction)."], "structure": {"cell": {"a": 5.863, "b": 8.125, "c": 5.542}, "sites": [["Gd", "4c", 0.0637, 0.25, 0.4786], ["In", "4a", 0, 0, 0], ["O", "4c", 0.4379, 0.25, 0.6361], ["O", "8d", 0.1919, 0.5704, 0.6879]], "relaxed_in": "r²SCAN", "before_relaxation": {"source": "a guess, made by putting other elements into a known structure and scaling its cell", "space_group": "Pnma", "cell": {"a": 5.862, "b": 8.108, "c": 5.647}, "sites": [["Gd", "4c", 0.0551, 0.25, 0.4831], ["In", "4a", 0, 0, 0], ["O", "4c", 0.471, 0.25, 0.615], ["O", "8d", 0.209, 0.5623, 0.692]]}}, "notes_on_the_results": {"notes": ["DFT reaches this structure both by itself and after a learned potential has taken the relaxation's first steps. No distortion of lower symmetry was looked for, except any that an order of spins or orbitals brings, so the crystal may be unstable against one.", "The formation energy is relative to ferromagnetic hcp Gd, tetragonal In and O₂ molecules.", "The crystal lies 26 meV per atom above another structure of this formula, a measured one (COD 7237332) in space group P6_3cm. That structure has a formation energy of −2.791 eV per atom and 14.4 Å³ per atom, and is listed with 30 atoms in its primitive cell. On its own mesh of k-points, that structure's gap is 2.4 eV in r²SCAN (a full calculation may find another magnetic order, and a gap that differs by about 1 eV).", "The magnetic order is undecided, since the lowest states are too close to rank with confidence.", "The band gap is direct, at Γ."]}, "run_times": {"relaxation_and_ground_state": ["The learned potential PET-OMat, first guess at the structure, which DFT may not use (20 atoms): 10 s on 4 vCPUs (AMD EPYC).", "r²SCAN single point, 8 runs (20 atoms, spin-polarised): from 15 s (36 k-points) to 25 s (36 k-points, light settings) on 4 vCPUs, summing to 2.4 min.", "r²SCAN single point, 12 runs (spin-polarised): from 8 s (40 atoms, 16 k-points, light settings) to 28 s (20 atoms, 150 k-points) on 16 vCPUs (AMD EPYC), summing to 2.8 min.", "r²SCAN relaxation, 2 runs (20 atoms, spin-polarised): 11 s (36 k-points, 5 steps) and 13 s (24 k-points, 6 steps) on 16 vCPUs (AMD EPYC).", "r²SCAN single point with band energies, 2 runs (20 atoms, 150 k-points, spin-polarised): 24 s (bands at 72 k-points) and 25 s (bands at 4 k-points) on 16 vCPUs (AMD EPYC).", "Together these used 75 vCPU-minutes."]}}